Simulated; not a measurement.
{"formula": "BaCu3Ti4O12", "space_group": "Im-3", "property": "lattice thermal conductivity", "of": {"temperature_K": 300}, "method": {"name": "harmonic phonons by finite displacements in r²SCAN", "program": "Our DFT code for the forces and phonopy 4.13 for the interpolation, with our own scripts for the force constants and sums", "known_error": "In our tests of r²SCAN, 11 of 136 crystals with a measured structure had an imaginary mode, and in 7 crystals whose lowest mode was at 20i to 73i cm⁻¹, VASP's lay within 9 cm⁻¹ of it."}, "notes": ["The remaining notes are on the crystal's structure and ground state.", "r²SCAN can choose the wrong magnetic order, or give one to a crystal that really has none."], "caution": "Some of these results are doubtful; see the notes after them.", "values": {"conductivity_W_per_m_K": null}, "structure": {"cell": {"a": 7.484}, "sites": [["Ba", "2a", 0, 0, 0], ["Cu", "6b", 0, 0.5, 0.5], ["Ti", "8c", 0.25, 0.25, 0.25], ["O", "24g", 0, 0.1832, 0.3089]], "relaxed_in": "r²SCAN", "starting_structure": "a calculated one from the Open Quantum Materials Database"}, "ground_state": {"method": "r²SCAN", "program": "our DFT code", "energy_above_hull_meV_per_atom": 87, "magnetic_order": "antiferromagnetic"}, "notes_on_the_results": {"notes": ["No conductivity was calculated, since the Boltzmann equation needs every phonon to be real.", "There are imaginary modes at 3 of the 3 wavevectors that were calculated. The lowest calculated mode is 89i cm⁻¹ at H. It has 97% of its kinetic energy on Ti. Ti moves furthest. So the crystal would distort at 0 K, unless zero-point motion prevents it. Heat can make such a structure stable, which harmonic phonons can't show.", "The remaining notes are on the crystal's structure and ground state.", "Without a U, the gap in r²SCAN of a compound with moments on an open d shell can be several times too narrow."]}, "run_times": {"this_property": ["Our DFT code, r²SCAN single point, 30 runs (spin-polarised): from 15 s (40 atoms, 108 k-points) to 8.3 min (80 atoms, 54 k-points) on 16 vCPUs, summing to 2.4 h.", "Our DFT code, PBEsol+U single point, 2 runs (40 atoms, 3×3×3 k-mesh, spin-polarised): 22 to 25 s each on 4 vCPUs (Intel Xeon).", "Our DFT code, PBEsol+U single point (40 atoms, 5×5×5 k-mesh, spin-polarised): 16 s on 16 vCPUs (Intel Xeon).", "Our DFT code, PBEsol+U search for the lowest filling of the orbitals (40 atoms, 2×2×2 k-mesh, spin-polarised, light settings): 65 s on 4 vCPUs (Intel Xeon).", "Our DFT code, PBEsol+U relaxation (40 atoms, 3×3×3 k-mesh, spin-polarised, 5 steps): 22 s on 16 vCPUs (Intel Xeon).", "Our DFT code, PBEsol+U single point with band energies, 2 runs (40 atoms, 5×5×5 k-mesh, spin-polarised): 12 s (bands at 17 k-points) and 18 s (bands at 10 k-points) on 16 vCPUs.", "Our DFT code, PBEsol+U DFPT permittivity and Born charges with their ground state (40 atoms, 54 k-points, further k-points of its own for the field's response, spin-polarised): 1.7 min on 16 vCPUs (Intel Xeon).", "phonopy, phonon spectrum and thermal properties from given force constants (20 atoms): 3 s on 4 vCPUs (AMD EPYC).", "phonopy, phonon density of states from given force constants (20 atoms): 2 s on 4 vCPUs (AMD EPYC).", "Together these used 40 vCPU-hours."]}}